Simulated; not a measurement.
{"formula": "Zr5MnFe4", "space_group": "P4/mmm", "property": "altermagnetism and spin splitting", "method": {"name": "r²SCAN", "program": "dft", "known_error": "Its classing of a given order agreed with a second analysis for all 137 antiferromagnets in our tests, so it is as sure as the calculated order and structure."}, "notes": ["The remaining notes are on the crystal's structure and ground state.", "r²SCAN puts the magnetic metals Cr, Fe and Co too low in energy beside many of their compounds, so one that has been made can seem unstable, most of all where that element is among its competing phases.", "r²SCAN can give a metal moments that are too large, or that the real one lacks, and can choose the wrong order."], "caution": "The crystal's structure or ground state is in some doubt; see the notes after the results.", "values": {"is_altermagnet": false, "largest_spin_moment_within_a_sphere_μB": 3.67}, "structure": {"cell": {"a": 3.196, "c": 16.423}, "sites": [["Zr", "1a", 0, 0, 0], ["Zr", "2g", 0, 0, 0.1938], ["Zr", "2g", 0, 0, 0.387], ["Mn", "1d", 0.5, 0.5, 0.5], ["Fe", "2h", 0.5, 0.5, 0.098], ["Fe", "2h", 0.5, 0.5, 0.2946]], "relaxed_in": "r²SCAN", "starting_structure": "a guess, made by putting other elements into a known structure and scaling its cell"}, "ground_state": {"method": "r²SCAN", "program": "dft", "energy_above_hull_meV_per_atom": 121, "magnetic_order": "antiferromagnetic", "kind_of_order_is_decided_in_this_method": false}, "notes_on_the_results": {"notes": ["In the calculated order, spins are opposed in half of the Fe1–Fe1 pairs at 3.20 Å and in half of the Fe2–Fe2 pairs at 3.20 Å. An element's sites are numbered as they come in the structure. The real crystal's pattern can be another.", "It isn't an altermagnet, since a translation takes one spin's atoms to the other's, which makes the two spins' bands the same at every k-point. None of the orders that were searched is one.", "The remaining notes are on the crystal's structure and ground state.", "The magnetic order is undecided, since the lowest states are too close to rank with confidence.", "In its magnetic order, a distortion strains the crystal by up to 1.3%, which is averaged out in the structure that is given."]}}